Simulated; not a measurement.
{"formula": "TmH2", "space_group": "Fm-3m", "property": "shifts of the vibrations at Γ with pressure", "method": {"name": "harmonic modes at Γ, from force constants by perturbation theory in r²SCAN, in cells with 2% less and more volume, with the shape and atoms relaxed", "program": "Our DFT code, with our own scripts for the modes and their slopes", "known_error": "In our only test on a metal, Sb, the slope was nearly twice the measured one, while in 14 insulators without moments, half of 62 measured slopes, all under 10 cm⁻¹ per GPa, were met within 0.4."}, "notes": ["A Grüneisen parameter is −d ln ν/d ln V, and a slope is that times the frequency over the bulk modulus, both at zero pressure and 0 K.", "In our tests on 20 non-magnetic metals in r²SCAN, 1.5 times the k-points along each axis changed the highest line's Grüneisen parameter by 3% or less in 18, and by 10 and 14% in the other two.", "In our tests, two codes' Grüneisen parameters differed by up to 0.15 for lines above 170 cm⁻¹, and mostly by up to 0.4 for those from 90 to 150, and none under 90 was compared.", "The k-points can move a metal's low modes far: in our tests a denser mesh raised one by half in one metal, and made a large imaginary one real in another.", "Our tests of these vibrations against measurement had no crystal with a partly filled 4f shell in the core.", "The remaining notes are on the crystal's structure and ground state.", "Tm is calculated as trivalent, with its 4f electrons held in the core, so their moment and levels are left out. Its PAW file is pslibrary's, regenerated with an added f projector that was set by agreement with VASP."], "caution": "Some of these results are doubtful; see the notes after them.", "structure": {"cell": {"a": 5.06}, "sites": [["Tm", "4a", 0, 0, 0], ["H", "8c", 0.25, 0.25, 0.25]], "relaxed_in": "r²SCAN", "starting_structure": "a measured one from the Crystallography Open Database"}, "values": {"highest_mode_slope_cm-1_per_GPa": 12.6, "highest_mode_gruneisen_parameter": 1.0, "least_gruneisen_parameter_of_modes_from_50_cm-1": 1.0, "modes": [{"frequency_cm-1": 968, "symmetry": "T1u", "allowed_in": "infrared", "gruneisen_parameter": 1.4, "slope_cm-1_per_GPa": 14.2, "kinetic_energy_and_motion": "H 99%"}, {"frequency_cm-1": 1203, "symmetry": "T2g", "allowed_in": "Raman", "gruneisen_parameter": 1.0, "slope_cm-1_per_GPa": 12.6, "kinetic_energy_and_motion": "H 100%"}], "bulk_modulus_GPa": 95}, "ground_state": {"method": "r²SCAN", "program": "our DFT code", "energy_above_hull_meV_per_atom": 0, "magnetic_order_without_4f_moments": "none"}, "notes_on_the_results": {"notes": ["If it's really a metal, free electrons largely hide the infrared lines.", "A separate calculation of its harmonic spectrum, by frozen waves, found no imaginary mode at its own wavevectors."]}, "run_times": {"this_property": ["Our DFT code, r²SCAN relaxation in a fixed cell, 3 runs (3 atoms, 19×19×19 k-mesh, 1 step): 6 s each on 4 vCPUs (AMD EPYC), summing to 18 s.", "Our DFT code, r²SCAN DFPT Γ-point phonons with their ground state, 3 runs (3 atoms, 18×18×18 k-mesh): 31 to 40 s each on 16 vCPUs (Intel Xeon), summing to 1.7 min.", "Together these used 29 vCPU-minutes."]}}